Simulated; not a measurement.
{"title": "Diffusion of Sb through ordered TiAlN₂, by N vacancies", "series": ["Guests in ordered TiAlN₂, on the N site", "Sb in conducting nitrides, on a non-metal's site"], "method": "Plane-wave PAW DFT in our DFT code, in a neutral periodic cell of the ideal crystal, of fixed size, at 0 K, with no zero-point energy or spin–orbit coupling. The learned potential PET-OMat-S 1.0 proposed starting structures, and gives none of the values. r²SCAN relaxed them with quicker settings: a 2×2×2 k-mesh, a smearing of 0.2 eV, coarser grids, larger cores for a host's late metals, and plane waves that fade out around 390 eV. r²SCAN's energies are single points at those structures, on a 6×6×6 mesh (interpolated from a coarser one) with that cutoff at 510 eV and a search for lower electronic and magnetic states, and are extrapolated from a smearing of 0.1 eV to none. PBEsol, RPBE and optB86b-vdW gave single points on the coarse mesh, with spin only where r²SCAN has moments and with those structures stretched to each one's own lattice, and take r²SCAN's correction for the mesh.", "search": "The potential found 15 forms and tried 71 paths between them. r²SCAN then made 15 relaxations, screened the saddles that could matter by single points, and made 10 climbing-image elastic bands, from bent starts. No saddle's vibrations were calculated. The search allows one vacancy, within 5.1 Å of the guest, and at most one host atom on a wrong site, so it leaves out clusters of vacancies. This is diffusion through the perfect lattice, while in a real film grain boundaries are often much faster.", "definitions": "The migration barrier is the highest saddle of the lowest path found on which the guest can travel without end, over the defect's lowest form. The pair has to travel as a whole, so the vacancy must also get round the guest, or leave it and come back. A binding energy is positive where the two attract. The activation energies are the highest saddle over the lone guest on its site, with and without the cost of making the vacancy, and hold at low temperature while few guests are paired. But where a vacancy costs less than the binding energy, most guests on these sites are paired in equilibrium, so the one with equilibrium vacancies counts from the pair, and equals the migration barrier. Clusters aren't allowed for. A guest that prefers another sort of site has to pay that difference too. A removed host atom joins its own pure element (hexagonal close-packed Ti; face-centred cubic Al; N₂ gas), so energies for different sites aren't for one equilibrium. A relaxation volume is by how much the defect would swell the crystal at a fixed shape (which the bulk modulus also assumes), and directions are on the conventional cell's three axes.", "known_errors": "Against measurements, the main method's activation energies with equilibrium vacancies, taken at a pure element's chemical potential or midway between the two and not at these records' narrower limits, were 51% off on average (2.25 eV, and at worst 101% too high, for Mo in MoSi₂) for 10 cases in TiC, ZrC, NbC, NiAl, MoSi₂, TiSi₂, CoSi₂ and TiN, and 9 were too high. That misses our mark for the values. The other functionals erred alike. The cell's size and the search's limits explain a part. The rest, which wasn't tested, is probably that real samples are off stoichiometry, and diffuse by clusters of defects or along boundaries. So diffusion in a real film may be many decades faster. The barrier wasn't checked apart from the other terms. In tests, a final mesh 1.6 times as dense moved 9 barriers by 0.01 eV on average (0.4% of their size, and 0.03 eV at most), and 21 vacancies' formation energies by 0.03 eV on average (1.4% of their size, and 0.13 eV at most). Cells of twice the size moved 14 barriers by 0.09 eV on average (3.0% of their size, and 0.39 eV at most), and 12 vacancies' formation energies by 0.07 eV on average (2.3% of their size, and 0.29 eV at most). VASP in our DFT code's place moved 7 barriers by 0.01 eV on average (0.3% of their size, and 0.02 eV at most), and 4 vacancies' formation energies by 0.01 eV on average (0.3% of their size, and 0.02 eV at most). The search can miss a lower path or form. Of 53 routes that a test searched again, twice as hard and with other potentials, 4 ended with a saddle or a resting form over 0.1 eV lower, and 2 with one that much higher, by up to 23% of the barrier. Binding energies are less sure in proportion. The denser mesh moved 7 of them by 0.03 eV on average (9% of their size, and 0.06 eV at most), and the larger cells moved 10 by 0.04 eV (10%, and 0.14 eV at most).", "host": {"name": "ordered TiAlN₂", "structure": "rock salt with its two metals in the γ-LiFeO₂ order, as a model of the random alloy", "space_group": "I4_1/amd (141)", "r²SCAN lattice constants, Å": [4.155, 4.155, 8.316], "r²SCAN bulk modulus, GPa": 278, "supercell": "128 sites, at least 11.75 Å from their images", "formation energy, eV per atom": {"r²SCAN": -1.56, "PBEsol": -1.51, "RPBE": -1.14, "optB86b-vdW": -1.54}, "r²SCAN mean Bader charges, e": {"Ti": 1.85, "Al": 2.54, "N": -2.19}}, "values": {"migration barrier, eV": {"r²SCAN": 3.73, "PBEsol": 3.47, "RPBE": 3.22, "optB86b-vdW": 3.45}, "vacancy's formation energy, eV": {"against pure N": {"r²SCAN": 4.14, "PBEsol": 3.79, "RPBE": 3.1, "optB86b-vdW": 3.96}}, "activation energy with equilibrium vacancies, eV": {"against pure N": {"r²SCAN": 6.66, "PBEsol": 6.38, "RPBE": 5.35, "optB86b-vdW": 6.43}}, "binding energy of the lowest pair, eV": {"r²SCAN": 1.21, "PBEsol": 0.88, "RPBE": 0.98, "optB86b-vdW": 0.98}, "activation energy at a fixed concentration of vacancies, eV": {"r²SCAN": 2.52, "PBEsol": 2.59, "RPBE": 2.24, "optB86b-vdW": 2.47}, "r²SCAN binding energy of a pair 5.01 Å apart, partly with the quicker settings, eV": 0.04, "the path's highest hop that moves the guest": {"in which": "the guest moves 2.48 Å", "its top over the lowest pair, eV": {"r²SCAN": 2.73, "PBEsol": 2.34, "RPBE": 2.31, "optB86b-vdW": 2.43}}, "directions": "That barrier is for travel within the (0 0 1) plane or any equivalent. A vacancy that goes further than 5.1 Å from the guest wasn't tried, and might open more directions at that barrier.", "migration barrier in all three dimensions (an upper bound), eV": {"r²SCAN": 3.9, "PBEsol": 3.65, "RPBE": 3.39, "optB86b-vdW": 3.64}, "agreement": "r²SCAN, PBEsol, RPBE and optB86b-vdW put the migration barrier from 3.22 to 3.73 eV, a spread of 14% of r²SCAN's value."}, "rates": {"about": "Each is log₁₀ of a rate in s⁻¹, as ν exp(−E/kT) with that functional's energy. ν is 11 THz, the frequency in a sine-shaped well of the limiting hop's r²SCAN height, length and mass. That leaves out the entropy and the number of equivalent hops, which can add two or more decades, and an error of 0.1 eV is 0.75 decades at 400 °C.", "one pair's passages over the highest saddle": {"100 °C": {"r²SCAN": -37.3, "PBEsol": -33.8, "RPBE": -30.5, "optB86b-vdW": -33.6}, "400 °C": {"r²SCAN": -14.9, "PBEsol": -12.9, "RPBE": -11.1, "optB86b-vdW": -12.8}, "800 °C": {"r²SCAN": -4.5, "PBEsol": -3.2, "RPBE": -2.1, "optB86b-vdW": -3.2}}}, "the lowest form, in r²SCAN": {"form": "The guest is on a site of N, 0.43 Å from its centre. Empty site: N (2.4 Å from the guest).", "guest's nearest atoms' distances, Å": {"Al": [2.29, 2.31, 2.6], "Ti": [2.39, 2.45, 2.56, 2.9], "N": [2.87, 2.88, 2.95, 2.97]}, "guest's Bader charge, e": -1.8, "guest's Bader volume, Å³": 23.2, "guest's moment, μB": 0.0, "relaxation volume, Å³": 25.1, "atoms around the guest (x y z from it, Å)": "Al 0.30 -0.64 2.18; Al 0.28 2.22 -0.58; Ti -2.32 -0.36 -0.45; Ti 2.38 -0.37 -0.42; Ti 0.07 -0.32 -2.54; Al 0.07 -2.58 -0.34; N -2.20 1.77 -0.52; N -2.16 -0.40 1.85; Ti -1.80 1.63 1.60; N 2.27 1.81 -0.52; N 2.25 -0.41 1.90; N 0.09 -2.50 1.69; N 0.08 1.81 -2.42; Ti 1.98 1.68 1.65; N -2.04 -2.43 -0.45; N -2.02 -0.34 -2.56; N 2.18 -2.43 -0.44; N 0.07 -2.41 -2.32; N 2.16 -0.33 -2.55"}, "the highest saddle, in r²SCAN": {"on a hop in which": "an atom of N moves 3.04 Å", "that atom's nearest atoms' distances, Å": {"Al": [1.74], "Ti": [1.83, 2.08, 2.14]}, "guest's nearest atoms' distances, Å": {"Al": [2.34, 2.38, 2.38], "Ti": [2.44, 2.45, 2.5], "N": [2.84, 2.86, 2.89, 2.93, 2.96, 2.96, 2.97, 2.99]}, "guest's Bader charge, e": -1.53, "guest's Bader volume, Å³": 21.5, "guest's moment, μB": 0.0, "relaxation volume, Å³": 28.8, "atoms around the guest (x y z from it, Å)": "Al -0.36 0.02 2.31; Al -0.38 2.35 -0.04; Al -0.36 -2.36 -0.03; Ti -0.35 0.05 -2.41; Ti 2.45 -0.06 -0.07; Ti -2.50 0.00 -0.06; N 1.83 -2.17 -0.13; N 1.93 2.11 -0.14; N 1.88 0.01 2.19; N 1.82 0.02 -2.30; N -0.30 -2.16 2.00; N -0.29 2.17 1.99; N -0.31 -2.10 -2.08; N -0.30 2.13 -2.08; N -2.41 -2.11 -0.14; N -2.41 2.12 -0.14; N -2.37 0.02 2.16; N -2.37 0.02 -2.25; Al 1.69 -2.02 -2.13; Ti 1.80 2.09 2.05; Ti 1.78 -2.07 2.08; Al 1.77 2.07 -2.11"}, "path": {"about": "Energies here are r²SCAN's with the quicker settings, over form A, which is the lowest with the final ones. These hops can be repeated without end, and each round advances the guest by 4.15 Å along [1 0 0] on average.", "forms": {"A": {"energy, eV": 0.0, "form": "The guest is on a site of N, 0.43 Å from its centre. Empty site: N (2.4 Å from the guest)."}, "B": {"energy, eV": 0.31, "form": "The guest is on a site of N, 0.37 Å from its centre. Empty site: N (2.6 Å from the guest)."}, "C": {"energy, eV": 0.9, "form": "The guest is on a site of N, 0.15 Å from its centre. Empty site: N (3.8 Å from the guest)."}, "D": {"energy, eV": 0.83, "form": "The guest is on a site of N, 0.11 Å from its centre. Empty site: N (2.8 Å from the guest)."}, "E": {"energy, eV": 0.76, "form": "The guest is on a site of N, 0.19 Å from its centre. Empty site: N (2.8 Å from the guest)."}, "F": {"energy, eV": 1.16, "form": "The guest is on a site of N, 0.04 Å from its centre. Empty site: N (5.1 Å from the guest)."}, "G": {"energy, eV": 0.49, "form": "The guest is on a site of N, 0.22 Å from its centre. Empty site: N (3.9 Å from the guest)."}}, "hops": [{"from": "B", "to": "C", "in which": "an atom of N moves 3.05 Å", "top, eV": 3.02}, {"from": "C", "to": "B", "in which": "an atom of N moves 3.05 Å", "top, eV": 3.02}, {"from": "B", "to": "D", "in which": "the guest moves 2.48 Å", "top, eV": 2.78}, {"from": "D", "to": "E", "in which": "an atom of N moves 2.91 Å", "top, eV": 3.72}, {"from": "E", "to": "F", "in which": "an atom of N moves 2.69 Å", "top, eV": 2.75}, {"from": "F", "to": "G", "in which": "an atom of N moves 3.04 Å", "top, eV": 3.76}, {"from": "G", "to": "F", "in which": "an atom of N moves 3.04 Å", "top, eV": 3.76}, {"from": "F", "to": "E", "in which": "an atom of N moves 2.69 Å", "top, eV": 2.75}, {"from": "E", "to": "D", "in which": "an atom of N moves 2.91 Å", "top, eV": 3.72}, {"from": "D", "to": "B", "in which": "the guest moves 2.48 Å", "top, eV": 2.78}]}, "run_times": ["r²SCAN relaxation of the perfect supercell, in our DFT code (128 atoms): 61 s on 16 vCPUs (AMD EPYC).", "r²SCAN single points at the full cutoff, on the fine mesh with a search for lower electronic states, and on the coarse mesh, in our DFT code, 2 runs (127 to 128 atoms): 960 to 1,826 s each on 16 vCPUs (AMD EPYC).", "single points in PBEsol, RPBE, optB86b-vdW, in our DFT code, 2 runs (127 to 128 atoms): 66 to 77 s each on 8 vCPUs (AMD EPYC).", "relaxations of a reference crystal or molecule in each functional, in our DFT code, 10 runs (1 to 8 atoms): 6 to 107 s each on 8 vCPUs (AMD EPYC, Intel Xeon).", "a search for forms and paths with the learned potential PET-OMat-S 1.0, which only proposes structures (127 atoms): 851 s on 8 vCPUs (AMD EPYC).", "a stretch of the search for the lowest path, which is many r²SCAN relaxations and elastic bands, in our DFT code (127 atoms): 254 s on one H100.", "r²SCAN single points at the full cutoff, on the fine mesh with a search for lower electronic states, and on the coarse mesh, in our DFT code, 6 runs (127 to 128 atoms): 53 to 85 s each on one H100.", "single points in PBEsol, RPBE, optB86b-vdW, in our DFT code, 2 runs (127 to 128 atoms): 11 to 76 s each on one H100.", "a search for single sites' forms with the learned potential PET-OMat-S 1.0, which only proposes structures, 2 runs (127 to 128 atoms): 75 to 343 s each on 4 vCPUs (AMD EPYC, Intel Xeon).", "r²SCAN relaxations of one site, in our DFT code, 2 runs (127 to 128 atoms): 52 to 102 s each on 8 vCPUs (AMD EPYC, AMD EPYC 9755)."]}